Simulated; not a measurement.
{"formula": "C6H3F3", "space_group": "C2/c", "property": "band gap", "method": {"name": "HSE06, without phonons or spin–orbit coupling, but for the values that name the coupling", "program": "dft", "known_error": "In our tests on crystals of molecules or rare-gas atoms, HSE06's gap was 2 to 4.6 eV narrower than our G₀W₀'s and 3.8 narrower than one measured band gap, though 0.3 above one edge of absorption."}, "notes": ["HSE06's band edges were sought on its k-mesh, at points where the ground state's bands lie at or near their edges, and where its own levels pointed to a narrower gap. So a place that symmetry doesn't fix is usually taken from those bands, and is only rough.", "Coordinates of k are in the reciprocal axes of the conventional cell."], "values": {"band_gap_eV": 5.54, "gap_type": "indirect", "valence_top_at": "zone-boundary point k = (0.5, 0.5, 0)", "conduction_bottom_at": "near k = (0.03, 0, 0.28)", "least_direct_gap_eV": 5.63, "least_direct_gap_at": "near k = (0.11, 0, 0.11)", "band_gap_with_spin_orbit_eV": 5.54}, "structure": {"cell": {"a": 7.315, "b": 11.351, "c": 6.574, "beta": 112.89}, "sites": [["C", "4e", 0, 0.0772, 0.25], ["C", "4e", 0, 0.8332, 0.25], ["C", "8f", 0.1761, 0.0151, 0.3071], ["C", "8f", 0.1789, 0.1066, 0.8077], ["H", "4e", 0, 0.738, 0.25], ["H", "8f", 0.1812, 0.3476, 0.1485], ["F", "4e", 0, 0.1949, 0.25], ["F", "8f", 0.1558, 0.4225, 0.6381]], "relaxed_in": "r²SCAN+rVV10", "starting_structure": "a measured one from the Crystallography Open Database"}, "ground_state": {"method": "r²SCAN+rVV10", "program": "dft", "energy_above_hull_meV_per_atom": 338, "band_gap_eV": 4.72, "magnetic_order": "none"}, "notes_on_the_results": {"notes": ["Spin–orbit coupling doesn't change the gap in r²SCAN on this structure, and so is taken not to change HSE06's.", "The remaining notes are on the crystal's structure and ground state.", "Its volume ends 10% smaller and its cell's c ends 7% shorter than in the measured structure from which it began. The calculation leaves out thermal and zero-point expansion."]}, "run_times": {"this_property": ["HSE06 single point with band energies (24 atoms, 3×3×3 k-mesh, bands at 8 k-points): 18 s on 16 vCPUs (AMD EPYC).", "r²SCAN single point (24 atoms, 36 k-points): 9 s on 4 vCPUs (Intel Xeon).", "r²SCAN single point (24 atoms, 180 k-points): 9 s on 16 vCPUs (AMD EPYC).", "r²SCAN single point with band energies, 2 runs (24 atoms, 36 k-points): 7 s (bands at 41 k-points) and 9 s (bands at 99 k-points) on 16 vCPUs (AMD EPYC).", "r²SCAN+SOC single point with band energies (24 atoms, 36 k-points, with a search for the band edges over many further k-points): 13 s on 16 vCPUs (AMD EPYC).", "Together these used 16 vCPU-minutes.", "Of these, the runs added for a study of the band edges with spin–orbit coupling (methods run: r²SCAN, r²SCAN+SOC) used 11 vCPU-minutes.", "A calculation may also rest on runs that weren't added for it."]}}